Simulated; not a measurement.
{"formula": "RuRh3Zn2", "space_group": "P4/mmm", "property": "relaxed structure and formation energy", "method": {"name": "r²SCAN", "program": "dft", "known_error": "On alloys and other crystals with few anions or none in our tests, it missed measured formation enthalpies by 0.05 eV per atom and volumes by 1.5% on average. Its competing phases and elements may have used any of our builds. Put on one zero, their energies agreed within 0.13 meV per atom in nine of ten, but about one magnetic run in fifty ended in another state."}, "notes": ["A learned potential took the relaxation's first steps, and DFT finished it. No distortion of lower symmetry was looked for, except any that an order of spins or orbitals brings, so the crystal may be unstable against one.", "The hull is built from a list of measured and predicted phases of these elements, in the same method. Most of those were relaxed by a learned potential and then loosely by DFT, which in a few left the potential's cell as it was.", "In our tests the cohesive energies of 22 transition metals missed by 0.4 eV per atom on average, and a compound carries its elements' errors in proportion.", "The states at the Fermi level are averaged over about 0.1 eV.", "A label such as Rh1 counts that element's sites, in the structure's order.", "The formation energy is relative to hcp Ru, fcc Rh and hcp Zn.", "Our list of phases has no other structure of this formula, so none was compared."], "values": {"formation_energy_eV_per_atom": -0.229, "energy_above_hull_meV_per_atom": 64, "cohesive_energy_eV_per_atom": 4.49, "band_gap_eV": 0.0, "states_at_fermi_level_per_eV_per_atom": 0.59, "unenhanced_sommerfeld_coefficient_mJ_per_K2_per_mol_of_atoms": 1.4, "density_g_per_cm3": 11.14, "volume_Å3_per_atom": 13.43, "magnetic_order": "none", "dimensions_of_bonding": 3, "is_polar": false, "nearest_neighbours_Å": {"Rh–Zn": 2.59, "Ru–Rh": 2.66}, "neighbours": {"Ru": "8 Rh at 2.66 Å and 4 Ru at 2.77 Å [cuboctahedron]", "Rh1": "8 Zn at 2.59 Å and 4 Rh at 2.77 Å [cuboctahedron]", "Rh2": "4 Zn at 2.63 Å, 4 Ru at 2.66 Å and 4 Rh at 2.77 Å [cuboctahedron]", "Zn": "8 Rh (4 at 2.59 and 4 at 2.63 Å) and 4 Zn at 2.77 Å [cuboctahedron]"}, "shortest_distances_of_other_pairs_Å": {"Ru–Zn": 3.55}, "lowest_mixture_of_other_formulas": [{"formula": "RhZn", "space_group": "Pm-3m", "share_of_atoms": 0.667, "formation_energy_eV_per_atom": -0.436, "structure_is_from": "the Materials Project"}, {"formula": "RuRh", "space_group": "P-3m1", "share_of_atoms": 0.333, "formation_energy_eV_per_atom": -0.008, "structure_is_from": "Alexandria"}], "energy_above_that_mixture_meV_per_atom": 64}, "structure": {"cell": {"a": 2.775, "c": 10.466}, "sites": [["Ru", "1a", 0, 0, 0], ["Rh", "1d", 0.5, 0.5, 0.5], ["Rh", "2h", 0.5, 0.5, 0.1713], ["Zn", "2g", 0, 0, 0.339]], "relaxed_in": "r²SCAN", "before_relaxation": {"source": "a calculated one from the Alexandria database", "space_group": "P4/mmm", "cell": {"a": 2.795, "c": 10.696}, "sites": [["Ru", "1a", 0, 0, 0], ["Rh", "1d", 0.5, 0.5, 0.5], ["Rh", "2h", 0.5, 0.5, 0.1694], ["Zn", "2g", 0, 0, 0.3381]]}}, "notes_on_the_results": {"notes": ["No lower state came from starting with parallel or opposed spins. The first, coarse run had moments, which died in the relaxation."]}, "run_times": {"relaxation_and_ground_state": ["The learned potential PET-MAD, first guess at the structure, which DFT may not use (6 atoms): 12 s on 4 vCPUs (Intel Xeon).", "r²SCAN single point, 11 runs: from 7 s (6 atoms, 392 k-points, light settings) to 23 s (12 atoms, 200 k-points, spin-polarised, light settings) on 4 vCPUs (AMD EPYC), summing to 2.5 min.", "r²SCAN relaxation, 2 runs (6 atoms, 484 k-points, spin-polarised, 6 steps): 10 to 13 s each on 16 vCPUs (AMD EPYC).", "r²SCAN single point with band energies (6 atoms, 588 k-points, bands at 255 k-points): 14 s on 4 vCPUs (AMD EPYC).", "Together these used 18 vCPU-minutes."]}}